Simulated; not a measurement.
{"formula": "Mg4SnSb", "space_group": "P4/mmm", "property": "Mössbauer parameters", "of": {"nucleus": "119Sn"}, "method": {"name": "r²SCAN", "program": "dft", "known_error": "In our tests its isomer shifts missed 27 measured ones by 0.12 mm/s on average, and its splittings were typically a quarter off, and too large for tin(II)."}, "notes": ["The parameters are for atoms at rest. Velocities are for the γ ray of 23.87 keV. The splitting has the sign of eQVzz, for the excited level's tabulated quadrupole moment Q of −132 mb (Stone, IAEA, INDC(NDS)-0833, 2021).", "The isomer shift is against CaSnO₃ or SnO₂, from the density at the nucleus by a straight line that is fitted to the measured shifts of 27 sites. How well it ranks similar crystals hasn't been tested.", "Spin–orbit coupling is left out, which can move the gradients at and beside Sn and Sb. In our tests it moved some heavy elements' by next to nothing, and Bi's in Bi₂Se₃ by over half."], "structure": {"cell": {"a": 4.807, "c": 6.805}, "sites": [["Mg", "4i", 0, 0.5, 0.242], ["Sn", "1a", 0, 0, 0], ["Sb", "1d", 0.5, 0.5, 0.5]], "relaxed_in": "r²SCAN", "starting_structure": "a calculated one from the Alexandria database"}, "values": {"sites": {"Sn": {"isomer_shift_mm_per_s": 1.71, "quadrupole_splitting_mm_per_s": -0.09, "Vzz_1e21_V_per_m2": 1.09, "asymmetry": 0, "Vzz_axis": "along c"}}}, "ground_state": {"method": "r²SCAN", "program": "dft", "energy_above_hull_meV_per_atom": 101, "magnetic_order": "none"}, "notes_on_the_results": {"notes": ["By Löwdin's projections, Sn's valence shell holds 1.68 s and 4.61 p electrons, of which the p orbital along the axis of Vzz holds 1.53 electrons, and the two across it 1.54 each on average. These counts move charge from anions to cations, so they compare only between sites with like neighbours, and to about 0.03 electron. In our tests an imbalance of under 0.2 electron followed the gradient poorly. In a few test crystals an s electron was worth about +3.6 mm/s of shift, and a p electron −0.4."]}, "run_times": {"this_property": ["r²SCAN single point with electric field gradients (6 atoms, 2,592 k-points): 11 s on 16 vCPUs (AMD EPYC).", "r²SCAN single point with electric field gradients (6 atoms, 1,210 k-points): 16 s on 4 vCPUs (AMD EPYC).", "r²SCAN single point (6 atoms, 500 k-points): 11 s on 4 vCPUs (AMD EPYC).", "Together these used 4.7 vCPU-minutes."]}}